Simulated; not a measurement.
{"formula": "Zr2Ta4Sn3C3", "space_group": "C2/c", "property": "Bader charges", "method": {"name": "r²SCAN, with Bader's analysis of the density", "program": "our DFT code", "known_error": "In our tests on over 100 crystals, our DFT code's and VASP's mean charges of an element differed by 0.01 e in the median, and by about 0.3 e at most, in perchlorates, where our DFT code's match a calculation with all the electrons."}, "notes": ["A Bader charge is not an oxidation state: in a salt it's usually smaller, and in an alloy it also counts how the atoms share the space.", "Our own script averages the atoms' charges, and gives any maximum of the density on a bond between two like atoms of a non-metal or metalloid to those atoms.", "Electrons between the atoms, as in an electride, count as an atom's unless the density has a maximum there.", "The values leave out spin–orbit coupling.", "The remaining notes are on the crystal's structure and ground state.", "r²SCAN puts grey tin, the reference for Sn, about 0.1 eV per atom too far below white tin, the metal (against the real difference in Mehl et al., arXiv:2010.07168). So a metal's formation energy can be about 0.1 eV too high for each Sn atom, as our fit to measured intermetallics also finds, with a wide scatter. That changes its energy above the hull only where elemental Sn is a competing phase."], "values": {"mean_charges_e": {"Zr": 1.6, "Ta": 1.33, "Sn": -0.78, "C": -2.06}, "mean_basin_volumes_Å3": {"Zr": 13.4, "Ta": 14.4, "Sn": 24.7, "C": 12.3}}, "structure": {"cell": {"a": 9.82, "b": 5.669, "c": 14.454, "beta": 103.3}, "sites": [["Zr", "8f", 0.0494, 0.0808, 0.907], ["Ta", "8f", 0.1108, 0.4108, 0.0803], ["Ta", "8f", 0.2255, 0.4203, 0.4196], ["Sn", "4e", 0, 0.5569, 0.25], ["Sn", "8f", 0.1803, 0.0951, 0.2514], ["C", "4c", 0.25, 0.25, 0], ["C", "8f", 0.0853, 0.2556, 0.5]], "relaxed_in": "r²SCAN", "starting_structure": "a calculated one from the Open Quantum Materials Database"}, "ground_state": {"method": "r²SCAN", "program": "our DFT code", "energy_above_hull_meV_per_atom": 83, "magnetic_order": "none"}, "run_times": {"this_property": ["Our DFT code, r²SCAN single point with Bader charges (24 atoms, 243 k-points): 61 s on 16 vCPUs (Intel Xeon)."]}}